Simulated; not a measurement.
{"material": "amorphous SiO₂/largely crystalline HfO₂ with an oxide layer of 50% Gd and 50% Y", "family": "dipole layers between amorphous silica and largely crystalline hafnia", "design": {"dopant": "Y", "codopant": "Gd", "share": 50}, "added_cations_1e14_per_cm2": {"Gd": 3.63, "Y": 3.63}, "method": "Learned potentials made this structure. NEP89 quenched the two films, and PET-MAD relaxed them, and then, with every mass set to 25 u, melted the middle of the stack at 5000 K, held it at 3200 K for 4.5 ps, cooled it to 1400 K in 9 ps and then to 100 K, and relaxed it. r²SCAN in VASP at 420 eV (PAW, Γ point, dipole correction) then relaxed it for up to 12 steps, towards 0.12 eV/Å. Atoms tagged 0 stayed where the potentials put them, and those tagged 2 moved as one body. A threshold shift is the vacuum step of a blank, which is the same stack with a layer of HfO₂, less this stack's. The learned potential is poor for open 4f shells, so it melted Y in place of Gd, and only the DFT relaxation tells the two apart. There Gd is trivalent, with its 4f electrons held in the core, so their levels are left out of the gap. Our DFT code has no PAW file of Eu, Gd or Yb with 4f in the core, so VASP calculated these cells. The undoped ones are our DFT code's.", "check_against_measurements": "This method missed its check: for six elements, differences between mean shifts were 0.32 V off, where 0.25 was allowed and predicting no change gives 0.44. That supports a large change's direction, and not its size. The other quantities are unchecked. Measured with Gd alone, in other stacks: about −0.35 V from a cap of unknown dose, though +0.11 V without the gate's silicon overlayer (Caraveo-Frescas et al., Applied Physics Letters, 2012). Measured with Y alone, in other stacks: −0.14 V for 0.1 nm of its oxide, and −0.22 V for 0.7 nm (Zheng et al., IEEE Transactions on Electron Devices, 2022).", "limits": "There is no silicon channel, gate metal or fixed charge, and the layer was put at the interface by hand. The potentials have no explicit long-range electrostatics. PET-MAD's energies favour large dipoles more than r²SCAN's do, so it probably exaggerates differences between layers. The slab's free faces can set its gap. The melt's height is fixed by an assumed volume for each oxide, which the added thickness mostly repeats.", "note": "This is one small glass. Its step scatters from glass to glass by 0.6 to 1.2 V, depending on the layer, so only the mean of many is a prediction. A state's shares are of its weight inside VASP's PAW spheres, and another division would give other shares.", "zero_of_the_shifts": "The blank only adds HfO₂ to HfO₂, which should shift nothing, yet its vacuum step lies 0.26 ± 0.05 V from that of the stack with no layer, for an unknown cause. So the zero of these shifts is unsure by about that much, and those from the blank were mostly more negative than the measured ones.", "threshold_shift_of_all_cells_V": {"mean": -0.5, "standard_error": 0.072, "cells": 128, "mean_from_the_stack_with_no_layer": -0.236}, "r2SCAN": {"vacuum_step_hafnia_less_silica_eV": -0.757, "slab_gap_eV": 3.735, "highest_filled_state_shares": {"O": 0.91, "Si": 0.0, "Hf": 0.0, "Gd": 0.03, "Y": 0.06}, "lowest_empty_state_shares": {"O": 0.15, "Si": 0.0, "Hf": 0.72, "Gd": 0.11, "Y": 0.02}, "threshold_shift_V": -0.792, "largest_force_left_eV_per_angstrom": 0.106, "dopants": {"Gd": {"effective_coordination_number": 5.43, "oxygen_bond_angstrom": 2.315, "share_of_its_oxygens_on_Si": 0.4, "share_of_its_oxygens_on_Hf": 0.6}, "Y": {"effective_coordination_number": 4.6, "oxygen_bond_angstrom": 2.229, "share_of_its_oxygens_on_Si": 0.59, "share_of_its_oxygens_on_Hf": 0.47}}, "Si_O_Si_bridges": 41, "oxygens_on_one_Si": 14, "O_O_bonds": 0}, "structure_from_the_learned_potentials": {"cell_angstrom": [10.5, 10.5, 29.0], "elements": "O O Si O O O O O O O Si O O O Si Si O O Si Si O O Si Si O O Si O Si Si O Si Si Si Si Si O Si Si O Si O Si O O O O O Si O O O O O O Si O O O O O O O Si O O Si O O O O O Hf O O Hf O O O O O Hf Hf Hf O Hf O O O O Hf O O O Hf O O Hf Hf O O O O O O O Hf O O O Hf Hf Hf O O O O O O O O Hf O O O Hf Hf Hf O Hf O Hf O O Hf O O O O Hf Hf Hf O O O Gd O O O O O Y O Gd Y O Y Y O O O Gd Gd O", "tags": "01011101001011010000100101111100011100000000010100001111011111011111100021121221221111222221221111221121121221112112212122112112122221121122122111111111111111111111", "positions_angstrom": [[8.918, 8.432, 8.266], [5.513, 0.561, 11.039], [9.775, 1.052, 7.032], [7.785, 10.217, 9.98], [9.719, 8.709, 10.691], [7.397, 2.326, 10.513], [4.837, 8.443, 7.864], [3.62, 5.933, 15.619], [6.283, 1.078, 8.479], [0.777, 1.049, 6.444], [5.156, 5.546, 15.916], [5.702, 6.305, 5.435], [0.74, 0.379, 10.995], [4.975, 6.637, 9.868], [7.134, 6.383, 6.307], [7.716, 6.788, 14.967], [3.78, 4.45, 5.18], [2.109, 9.531, 5.32], [1.842, 8.138, 6.161], [5.511, 2.351, 7.834], [7.978, 8.396, 15.177], [2.535, 3.349, 7.134], [4.111, 5.93, 5.831], [8.601, 3.417, 10.318], [6.579, 3.515, 7.611], [9.447, 0.084, 12.687], [0.409, 1.46, 9.836], [2.696, 5.778, 12.107], [10.441, 9.636, 11.794], [8.419, 8.747, 9.765], [4.159, 5.885, 7.455], [8.142, 3.76, 7.333], [2.794, 3.078, 8.703], [2.878, 10.456, 13.941], [2.796, 4.251, 11.583], [7.543, 5.121, 12.673], [8.94, 2.442, 6.732], [2.239, 0.499, 6.018], [9.228, 8.556, 6.675], [8.087, 7.658, 5.906], [5.133, 6.892, 8.298], [8.111, 5.044, 6.308], [3.501, 2.99, 5.869], [4.367, 2.756, 8.902], [4.866, 2.257, 6.359], [1.475, 0.764, 14.231], [2.849, 6.98, 5.512], [8.48, 4.564, 11.446], [3.508, 9.333, 8.193], [3.264, 0.193, 7.299], [6.653, 6.576, 7.85], [2.259, 8.384, 7.73], [7.328, 7.703, 10.332], [1.569, 3.408, 12.247], [4.165, 3.516, 12.134], [4.377, 9.875, 11.207], [0.204, 7.961, 6.218], [2.594, 4.188, 9.894], [9.998, 2.596, 10.637], [6.327, 6.023, 12.054], [5.149, 8.498, 11.658], [6.151, 6.365, 14.911], [8.663, 4.085, 8.844], [6.74, 0.914, 10.024], [3.595, 9.686, 9.78], [7.16, 3.85, 13.592], [5.951, 7.213, 11.029], [1.781, 1.891, 9.154], [4.044, 0.862, 14.664], [9.102, 10.183, 6.423], [2.8, 1.732, 5.087], [9.939, 0.973, 8.652], [10.358, 7.957, 23.486], [6.909, 9.73, 17.87], [10.209, 7.95, 18.172], [6.858, 2.709, 23.489], [1.325, 7.978, 20.137], [1.611, 4.002, 23.861], [3.358, 1.234, 22.099], [6.865, 1.725, 17.0], [10.356, 9.208, 21.903], [3.358, 2.708, 23.487], [6.589, 9.004, 19.82], [0.095, 6.41, 19.473], [1.428, 10.461, 17.876], [0.372, 9.588, 19.403], [8.608, 1.563, 23.913], [3.358, 6.484, 22.101], [6.859, 6.484, 22.101], [8.606, 9.252, 23.861], [8.608, 5.371, 22.388], [8.935, 5.332, 20.165], [10.359, 6.486, 22.097], [1.607, 1.561, 23.911], [8.455, 8.282, 17.26], [4.749, 5.114, 20.085], [5.478, 5.938, 17.471], [8.241, 0.921, 18.264], [3.358, 7.958, 23.488], [5.108, 1.562, 23.912], [1.729, 0.2, 20.34], [9.258, 10.246, 16.833], [10.357, 1.235, 22.1], [5.339, 7.516, 20.023], [3.521, 8.873, 18.701], [5.108, 6.812, 23.913], [3.276, 7.234, 19.851], [6.857, 9.207, 21.904], [10.357, 3.959, 21.906], [2.768, 8.963, 14.543], [6.492, 5.71, 19.157], [2.841, 3.734, 19.806], [6.859, 7.956, 23.488], [2.495, 6.57, 18.153], [7.635, 7.401, 18.89], [5.104, 4.002, 23.861], [8.604, 4.004, 23.863], [1.108, 2.805, 19.645], [6.858, 1.234, 22.101], [4.191, 0.97, 17.396], [8.61, 6.811, 23.913], [5.108, 0.121, 22.388], [4.094, 2.232, 19.646], [8.522, 1.98, 19.941], [3.358, 3.958, 21.903], [9.753, 3.428, 19.525], [5.454, 0.133, 16.082], [1.607, 0.122, 22.385], [5.207, 10.405, 20.196], [5.108, 5.372, 22.388], [5.107, 9.252, 23.861], [8.606, 0.123, 22.388], [6.858, 3.957, 21.905], [0.17, 4.973, 18.122], [3.416, 0.329, 19.179], [1.606, 9.252, 23.859], [8.788, 9.893, 19.696], [6.59, 0.821, 14.477], [3.358, 9.206, 21.904], [10.358, 2.708, 23.489], [1.777, 5.115, 16.693], [1.607, 5.372, 22.388], [1.607, 6.811, 23.913], [5.49, 3.921, 15.733], [3.357, 10.36, 12.357], [5.149, 3.0, 17.85], [8.347, 6.259, 16.368], [3.162, 3.989, 17.844], [1.24, 6.712, 15.606], [4.983, 8.815, 16.111], [9.496, 2.469, 17.614], [1.928, 7.103, 13.567], [1.25, 3.496, 15.742], [3.017, 8.114, 16.605], [8.521, 0.039, 14.61], [8.408, 6.161, 13.628], [5.302, 2.601, 13.611], [0.711, 1.55, 16.374], [1.751, 5.486, 20.332], [9.422, 2.047, 14.911], [0.834, 8.669, 12.65], [8.06, 3.519, 16.136], [0.22, 2.115, 13.02], [7.168, 4.061, 18.275]]}, "structure_after_r2SCAN": {"cell_angstrom": [10.5, 10.5, 29.0], "elements": "O O Si O O O O O O O Si O O O Si Si O O Si Si O O Si Si O O Si O Si Si O Si Si Si Si Si O Si Si O Si O Si O O O O O Si O O O O O O Si O O O O O O O Si O O Si O O O O O Hf O O Hf O O O O O Hf Hf Hf O Hf O O O O Hf O O O Hf O O Hf Hf O O O O O O O Hf O O O Hf Hf Hf O O O O O O O O Hf O O O Hf Hf Hf O Hf O Hf O O Hf O O O O Hf Hf Hf O O O Gd O O O O O Y O Gd Y O Y Y O O O Gd Gd O", "tags": "01011101001011010000100101111100011100000000010100001111011111011111100021121221221111222221221111221121121221112112212122112112122221121122122111111111111111111111", "positions_angstrom": [[8.918, 8.432, 8.266], [5.556, 0.555, 11.018], [9.775, 1.052, 7.032], [7.817, 10.208, 9.965], [9.731, 8.669, 10.686], [7.457, 2.308, 10.501], [4.837, 8.443, 7.864], [3.574, 5.908, 15.37], [6.283, 1.078, 8.479], [0.777, 1.049, 6.444], [5.104, 5.552, 15.713], [5.702, 6.305, 5.435], [0.804, 0.321, 10.91], [4.962, 6.635, 9.859], [7.134, 6.383, 6.307], [7.698, 6.825, 14.84], [3.78, 4.45, 5.18], [2.109, 9.531, 5.32], [1.842, 8.138, 6.161], [5.511, 2.351, 7.834], [7.954, 8.433, 15.052], [2.535, 3.349, 7.134], [4.111, 5.93, 5.831], [8.654, 3.404, 10.307], [6.579, 3.515, 7.611], [9.542, 0.079, 12.622], [0.436, 1.435, 9.817], [2.943, 5.867, 11.973], [10.516, 9.606, 11.744], [8.429, 8.727, 9.771], [4.159, 5.885, 7.455], [8.142, 3.76, 7.333], [2.794, 3.078, 8.703], [2.905, 10.505, 13.863], [2.901, 4.323, 11.507], [7.569, 5.119, 12.609], [8.94, 2.442, 6.732], [2.239, 0.499, 6.018], [9.228, 8.556, 6.675], [8.087, 7.658, 5.906], [5.133, 6.892, 8.298], [8.111, 5.044, 6.308], [3.501, 2.99, 5.869], [4.367, 2.756, 8.902], [4.866, 2.257, 6.359], [1.507, 0.809, 14.156], [2.849, 6.98, 5.512], [8.54, 4.563, 11.415], [3.508, 9.333, 8.193], [3.264, 0.193, 7.299], [6.653, 6.576, 7.85], [2.259, 8.384, 7.73], [7.312, 7.706, 10.326], [1.631, 3.605, 12.229], [4.223, 3.489, 12.02], [4.402, 9.892, 11.178], [0.204, 7.961, 6.218], [2.599, 4.227, 9.841], [10.06, 2.595, 10.624], [6.331, 5.985, 11.995], [5.142, 8.501, 11.648], [6.141, 6.39, 14.763], [8.663, 4.085, 8.844], [6.78, 0.908, 10.01], [3.61, 9.7, 9.765], [7.221, 3.845, 13.539], [5.933, 7.207, 11.02], [1.798, 1.89, 9.144], [4.063, 0.896, 14.608], [9.102, 10.183, 6.423], [2.8, 1.732, 5.087], [9.939, 0.973, 8.652], [10.406, 7.906, 23.229], [6.944, 9.726, 17.648], [10.249, 7.911, 17.987], [6.905, 2.658, 23.231], [1.375, 7.921, 19.928], [1.658, 3.951, 23.603], [3.405, 1.183, 21.842], [6.92, 1.723, 16.799], [10.404, 9.158, 21.645], [3.405, 2.657, 23.229], [6.619, 8.964, 19.596], [0.168, 6.356, 19.232], [1.523, 10.283, 17.622], [0.411, 9.511, 19.222], [8.656, 1.512, 23.656], [3.405, 6.434, 21.844], [6.906, 6.433, 21.843], [8.654, 9.201, 23.603], [8.656, 5.321, 22.13], [9.005, 5.311, 19.935], [10.406, 6.435, 21.84], [1.654, 1.51, 23.654], [8.504, 8.296, 17.099], [4.769, 5.075, 19.83], [5.457, 5.871, 17.278], [8.27, 0.918, 18.068], [3.406, 7.907, 23.23], [5.155, 1.511, 23.655], [1.746, 0.166, 20.096], [9.333, 10.242, 16.691], [10.405, 1.184, 21.843], [5.392, 7.464, 19.832], [3.577, 8.835, 18.626], [5.156, 6.761, 23.655], [3.33, 7.169, 19.653], [6.904, 9.156, 21.647], [10.404, 3.908, 21.649], [2.794, 9.003, 14.411], [6.508, 5.719, 18.925], [2.846, 3.696, 19.553], [6.907, 7.906, 23.23], [2.493, 6.54, 17.952], [7.651, 7.394, 18.672], [5.151, 3.952, 23.604], [8.652, 3.953, 23.605], [1.137, 2.742, 19.363], [6.906, 1.184, 21.843], [4.268, 0.908, 17.269], [8.658, 6.76, 23.656], [5.155, 0.07, 22.13], [4.095, 2.206, 19.457], [8.568, 1.943, 19.749], [3.405, 3.907, 21.645], [9.786, 3.399, 19.337], [5.494, 0.052, 15.954], [1.654, 0.071, 22.128], [5.273, 10.386, 19.98], [5.155, 5.321, 22.131], [5.154, 9.201, 23.604], [8.654, 0.072, 22.13], [6.905, 3.906, 21.647], [0.209, 4.927, 17.886], [3.482, 0.296, 19.029], [1.653, 9.202, 23.601], [8.815, 9.84, 19.468], [6.581, 0.731, 14.307], [3.405, 9.156, 21.646], [10.405, 2.657, 23.231], [1.8, 5.121, 16.45], [1.654, 5.321, 22.131], [1.654, 6.761, 23.655], [5.442, 3.927, 15.524], [3.38, 10.442, 12.287], [5.197, 3.005, 17.665], [8.344, 6.282, 16.228], [3.144, 3.946, 17.605], [1.195, 6.737, 15.45], [4.865, 8.799, 16.055], [9.54, 2.437, 17.463], [2.088, 7.092, 13.47], [1.202, 3.509, 15.488], [2.766, 8.319, 16.556], [8.547, 0.066, 14.479], [8.424, 6.192, 13.525], [5.342, 2.573, 13.523], [0.759, 1.564, 16.28], [1.796, 5.427, 20.1], [9.426, 2.061, 14.821], [0.946, 8.632, 12.547], [8.135, 3.589, 15.968], [0.291, 2.256, 13.014], [7.242, 4.071, 18.09]]}, "run_times": ["melt and quench of 2 cells with the learned potential PET-MAD, 64 runs (164 atoms): 1,919 to 4,267 s each on 4 vCPUs (AMD EPYC, Intel Xeon).", "r²SCAN relaxation in VASP, 128 runs (164 atoms): 941 to 3,904 s each on 16 vCPUs (AMD EPYC, Intel Xeon).", "HSE06 single point in VASP, 4 runs (164 atoms): 1,253 to 2,311 s each on 16 vCPUs (AMD EPYC, Intel Xeon)."]}